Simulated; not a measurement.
{"formula": "YAu2Al3", "space_group": "C2/m", "property": "electric field gradients and quadrupole couplings", "method": {"name": "r²SCAN", "program": "dft", "known_error": "These runs use's own PAW data, which differ from the ground state's."}, "notes": ["The gradients are for atoms at rest. Vzz is the tensor's principal value of largest size. A coupling is the size of eQVzz/h, for the isotope's tabulated quadrupole moment Q (Stone, IAEA, INDC(NDS)-0833, 2021). A site's number counts its element's sites in the structure's order.", "Spin–orbit coupling is left out, which can move the gradients at and beside Au. In our tests it moved some heavy elements' by next to nothing, and Bi's in Bi₂Se₃ by over half."], "caution": "Some of these results are doubtful; see the notes after them.", "values": {"sites": {"Y1": {"Vzz_1e21_V_per_m2": 1.99, "asymmetry": 0.13}, "Y2": {"Vzz_1e21_V_per_m2": 2.86, "asymmetry": 0.89}, "Au1": {"Vzz_1e21_V_per_m2": 12.7, "asymmetry": 0.45, "Vzz_axis": "at 23° to its shortest bond (to Al)", "isotope": "197Au", "quadrupole_coupling_size_MHz": 168, "highest_NQR_line_MHz": 86.7}, "Au2": {"Vzz_1e21_V_per_m2": 8.6, "asymmetry": 0.41, "Vzz_axis": "at 14° to its shortest bond (to Al)", "isotope": "197Au", "quadrupole_coupling_size_MHz": 114, "highest_NQR_line_MHz": 58.4}, "Au3": {"Vzz_1e21_V_per_m2": -11.4, "asymmetry": 0.86, "Vzz_axis": "at 67° to its shortest bond (to Al)", "isotope": "197Au", "quadrupole_coupling_size_MHz": 151, "highest_NQR_line_MHz": 84.2}, "Al1": {"Vzz_1e21_V_per_m2": -1.46, "asymmetry": 0.03, "isotope": "27Al", "quadrupole_coupling_size_MHz": 5.17, "highest_NQR_line_MHz": 1.55}, "Al2": {"Vzz_1e21_V_per_m2": 2.16, "asymmetry": 0.14, "isotope": "27Al", "quadrupole_coupling_size_MHz": 7.67, "highest_NQR_line_MHz": 2.29}, "Al3": {"Vzz_1e21_V_per_m2": -0.91, "asymmetry": 0.18, "isotope": "27Al", "quadrupole_coupling_size_MHz": 3.23, "highest_NQR_line_MHz": 0.963}, "Al4": {"Vzz_1e21_V_per_m2": -0.5, "asymmetry": 0.63, "isotope": "27Al", "quadrupole_coupling_size_MHz": 1.79, "highest_NQR_line_MHz": 0.502}, "Al5": {"Vzz_1e21_V_per_m2": 0.73, "asymmetry": 0.86, "isotope": "27Al", "quadrupole_coupling_size_MHz": 2.6, "highest_NQR_line_MHz": 0.704}}}, "structure": {"cell": {"a": 16.737, "b": 4.176, "c": 10.121, "beta": 105.92}, "sites": [["Y", "2a", 0, 0, 0], ["Y", "4i", 0.156, 0, 0.7051], ["Au", "4i", 0.1991, 0, 0.1201], ["Au", "4i", 0.3553, 0, 0.5392], ["Au", "4i", 0.4749, 0, 0.218], ["Al", "2d", 0, 0.5, 0.5], ["Al", "4i", 0.0428, 0, 0.3583], ["Al", "4i", 0.2132, 0, 0.3798], ["Al", "4i", 0.3331, 0, 0.0416], ["Al", "4i", 0.3722, 0, 0.802]], "relaxed_in": "r²SCAN", "starting_structure": "a calculated one from the Alexandria database"}, "ground_state": {"method": "r²SCAN", "program": "dft", "energy_above_hull_meV_per_atom": 22, "magnetic_order": "none"}, "notes_on_the_results": {"notes": ["By Löwdin's projections in the DFT code, Au1's d orbitals hold 9.53 electrons, and dxy + dx²−y² − (dxz + dyz)/2 − dz² is +0.02, with z along the axis of Vzz; Au2's d orbitals hold 9.52 electrons, and dxy + dx²−y² − (dxz + dyz)/2 − dz² is 0.00, with z along the axis of Vzz; Au3's d orbitals hold 9.55 electrons, and dxy + dx²−y² − (dxz + dyz)/2 − dz² is 0.00, with z along the axis of Vzz. These counts move charge from anions to cations, so they compare only between sites with like neighbours, and to about 0.03 electron. A positive imbalance makes Vzz more positive, but uneven p orbitals, which aren't counted, often outweigh it.", "The gradient at Au1, Au2 and Au3 is less sure than the known error says. Those of linear gold(I) were 11 to 38% too small, and those of square-planar gold(III) up to 1.9 mm/s off, most of all where the measured one is near zero.", "At Y1, Y2, Al1, Al2, Al3, Al4 and Al5, a coarser mesh of k-points may change the gradient by up to a quarter, or by 0.04 × 10²¹ V/m² where it is small.", "Where the asymmetry is near 1, Vzz's sign and axis say little."]}, "run_times": {"this_property": ["r²SCAN single point with electric field gradients (18 atoms, 648 k-points): 60 s on 16 vCPUs (Intel Xeon).", "r²SCAN single point with electric field gradients on a coarser k-mesh as a check (18 atoms, 288 k-points): 73 s on 4 vCPUs (Intel Xeon).", "r²SCAN single point (18 atoms, 288 k-points): 25 s on 16 vCPUs (AMD EPYC).", "Together these used 28 vCPU-minutes."]}}